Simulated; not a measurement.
{"formula": "La2Au4ZnBi", "space_group": "P-3m1", "property": "orbital make-up of the electronic states", "method": {"name": "r²SCAN, with Löwdin's projections of the states", "program": "our DFT code", "known_error": "In our tests on 61 crystals, our DFT code and VASP agreed within 0.05 eV on a centre and 1 point on a share nine times in ten, but another choice of orbitals often changes a share by 10 to 60% of itself, and typically moves a centre by 0.1 eV, or by 0.3 for an early metal's d and 0.7 for a metal's p."}, "notes": ["Our DFT code projects the states on free atoms' orbitals, made orthogonal by Löwdin's method, and our own script averages over energy, so counts and shares are approximate.", "A shell's centre is the mean energy of the middle 80% of its filled states, over all its element's atoms, and its marks are the means around their 10% and 90% points. Its count includes its share of the bonds, so a formally empty shell has one too.", "In our tests against measurement (in arXiv:1505.05245 and arXiv:2007.11150), r²SCAN put the d states of Zn and Cd 1.6 to 3.2 eV too high.", "Energies are from the Fermi level, and states are counted down to −12 eV, or −17 for La 5d, Zn 3d, Bi 6s and Bi 6p. A shell may have gaps between its marks, so its centre is a mean and needn't be a level. Weight in a distant band can pull a mark far out, and the centre too.", "Densities of states are of both spins, and are converged to about 5%, except beside narrow peaks and in dips. Those at the Fermi level are averaged over about 0.1 eV, so beside a steep edge they take in its tail.", "The rest of the states lies in shells that aren't named, such as most elements' outer s, or in no orbital, as between the atoms. Most metals' empty p shells aren't projected on, so their neighbours' counts and shares take in part of that weight.", "The d shell of La is wide enough to take in part of the neighbours' states, so its weight in the filled states and at the Fermi level can be too high.", "The f shell of La is empty in the free atom, so its count is mixed in from other states, and its weight in the filled states and at the Fermi level depends much on the projection.", "These states are calculated without spin–orbit coupling, which would split Au 5d and Bi 6p."], "structure": {"cell": {"a": 4.775, "c": 9.738}, "sites": [["La", "2d", "1/3", "2/3", 0.248], ["Au", "2d", "1/3", "2/3", 0.6276], ["Au", "2d", "1/3", "2/3", 0.9319], ["Zn", "1a", 0, 0, 0], ["Bi", "1b", 0, 0, 0.5]], "relaxed_in": "r²SCAN", "starting_structure": "a calculated one from the Open Quantum Materials Database"}, "values": {"filled_shells": {"La 5d": {"electrons_per_atom": 2.3, "centre_eV": -2.7, "lower_mark_eV": -5.9, "upper_mark_eV": -0.2}, "La 4f": {"electrons_per_atom": 0.2, "centre_eV": -2.42, "lower_mark_eV": -5.3, "upper_mark_eV": -0.2}, "Au 5d": {"electrons_per_atom": 9.6, "centre_eV": -4.62, "lower_mark_eV": -5.6, "upper_mark_eV": -3.4}, "Zn 3d": {"electrons_per_atom": 10.0, "centre_eV": -7.39, "lower_mark_eV": -7.5, "upper_mark_eV": -7.0}, "Bi 6s": {"electrons_per_atom": 1.8, "centre_eV": -10.9, "lower_mark_eV": -11.5, "upper_mark_eV": -5.3}, "Bi 6p": {"electrons_per_atom": 3.7, "centre_eV": -2.65, "lower_mark_eV": -5.7, "upper_mark_eV": -0.4}}, "states_at_the_fermi_level_per_eV_per_atom": 0.37, "mean_states_per_eV_per_atom_in_ranges_from_the_fermi_level": {"−1.5 to 0 eV": 0.47, "−0.3 to 0 eV": 0.66, "0 to 0.3 eV": 0.23, "0 to 1.5 eV": 0.36}, "shares_at_the_fermi_level_percent": {"La 5d": 38, "Bi 6p": 14, "Au 5d": 6, "La 4f": 5, "Bi 6s": 1, "the rest": 36}, "states_at_the_fermi_level_per_eV_per_atom_of_its_element": {"La 5d": 0.57, "La 4f": 0.075, "Au 5d": 0.045, "Zn 3d": 0.005, "Bi 6s": 0.031, "Bi 6p": 0.42}}, "ground_state": {"method": "r²SCAN", "program": "our DFT code", "energy_above_hull_meV_per_atom": 68, "magnetic_order": "none"}, "notes_on_the_results": {"notes": ["Within 1.5 eV of the Fermi level the density of states, per eV and atom and averaged over about 0.1 eV, is highest (0.71) at −0.15 eV. It stays above half of that from −0.97 to +0.03 eV. Within 1.5 eV of the Fermi level it is lowest (0.22) at +0.35 eV."]}, "run_times": {"this_property": ["Our DFT code, r²SCAN single point with density of states (8 atoms, 324 k-points, 1,792-point k-mesh for the density of states): 18 s on 16 vCPUs (AMD EPYC)."]}}